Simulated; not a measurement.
{"formula": "Ag2ZrTeO6", "space_group": "R-3", "property": "band gap", "method": {"name": "HSE06, without phonons or spin–orbit coupling, but for the values that name the coupling", "program": "dft", "known_error": "In our tests on nine compounds of Cu with an early transition metal, HSE06 was usually too wide, by 0.3 eV on average, and in two such oxides of Ag it was within 0.25."}, "notes": ["The change that spin–orbit coupling makes to the gap is from HSE06 made self-consistent with it.", "Coordinates of k are in the reciprocal axes of the conventional cell."], "values": {"band_gap_eV": 3.45, "gap_type": "indirect", "valence_top_at": "zone-boundary point k = (0.5, 0, 0.5)", "conduction_bottom_at": "Γ", "least_direct_gap_eV": 3.55, "least_direct_gap_at": "Γ", "band_gap_with_spin_orbit_eV": 3.41, "least_direct_gap_with_spin_orbit_eV": 3.48}, "structure": {"cell": {"a": 5.553, "c": 13.817}, "sites": [["Ag", "6c", 0, 0, 0.2497], ["Zr", "3a", 0, 0, 0], ["Te", "3b", 0, 0, 0.5], ["O", "18f", 0.0159, 0.438, 0.2467]], "relaxed_in": "r²SCAN", "starting_structure": "a calculated one, made by putting other elements into a structure from the Materials Project or the Crystallography Open Database and relaxing it with the learned potential PET-OMat"}, "ground_state": {"method": "r²SCAN", "program": "dft", "energy_above_hull_meV_per_atom": 2, "band_gap_eV": 2.28, "band_gap_with_spin_orbit_eV": 2.24, "magnetic_order": "none"}, "run_times": {"this_property": ["HSE06 single point (10 atoms, 4×4×4 k-mesh): 8 s on 16 vCPUs (AMD EPYC).", "HSE06 single point with band energies (10 atoms, 3×3×3 k-mesh, bands at 2 k-points): 9 s on 16 vCPUs (AMD EPYC).", "HSE06+SOC single point with band energies (10 atoms, 3×3×3 k-mesh, bands at 2 k-points): 35 s on 16 vCPUs (AMD EPYC).", "Together these used 14 vCPU-minutes."]}}